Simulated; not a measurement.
{"formula": "Ba2SrTaO6", "space_group": "C2/m", "property": "orbital make-up of the electronic states", "method": {"name": "r²SCAN, with Löwdin's projections of the states", "program": "our DFT code", "known_error": "In our tests on 61 crystals, our DFT code and VASP agreed within 0.05 eV on a centre and 1 point on a share nine times in ten, but another choice of orbitals often changes a share by 10 to 60% of itself, and typically moves a centre by 0.1 eV, or by 0.3 for an early metal's d and 0.7 for a metal's p."}, "notes": ["Our DFT code projects the states on free atoms' orbitals, made orthogonal by Löwdin's method, and our own script averages over energy, so counts and shares are approximate.", "A shell's centre is the mean energy of the middle 80% of its filled states, over all its element's atoms, and its marks are the means around their 10% and 90% points. Its count includes its share of the bonds, so a formally empty shell has one too.", "What a shell has below the lowest energy that is counted, as in the 2s bands of N, O and F, is left out, so its count can be short.", "Energies are from the Fermi level, and states are counted down to −12 eV, or −17 for Ba 5p. A shell may have gaps between its marks, so its centre is a mean and needn't be a level. Weight in a distant band can pull a mark far out, and the centre too.", "Densities of states are of both spins, and are converged to about 5%, except beside narrow peaks and in dips. Those at the Fermi level are averaged over about 0.1 eV, so beside a steep edge they take in its tail.", "The rest of the states lies in shells that aren't named, such as most elements' outer s, or in no orbital, as between the atoms. Most metals' empty p shells aren't projected on, so their neighbours' counts and shares take in part of that weight.", "The empty d shells of Ba and Sr are projected on for the shares, and not for the counts.", "The d shells of Ba and Sr are wide enough to take in part of the neighbours' states, so their weight at the Fermi level can be too high.", "These states are calculated without spin–orbit coupling, which would split Ba 5p and Ta 5d.", "The remaining notes are on the crystal's structure and ground state.", "r²SCAN can give a metal moments that are too large, or that the real one lacks, and can choose the wrong order."], "caution": "The crystal's structure or ground state is in some doubt; see the notes after the results.", "values": {"filled_shells": {"Ba 5p": {"electrons_per_atom": 5.9, "centre_eV": -10.6, "lower_mark_eV": -10.8, "upper_mark_eV": -10.1}, "Ta 5d": {"electrons_per_atom": 2.4, "centre_eV": -2.95, "lower_mark_eV": -3.4, "upper_mark_eV": -2.5}, "O 2p": {"electrons_per_atom": 5.1, "centre_eV": -1.53, "lower_mark_eV": -3.2, "upper_mark_eV": -0.3}}, "states_at_the_fermi_level_per_eV_per_atom": 0.64, "mean_states_per_eV_per_atom_in_ranges_from_the_fermi_level": {"−1.5 to 0 eV": 1.17, "−0.3 to 0 eV": 0.83, "0 to 0.3 eV": 0.33, "0 to 1.5 eV": 0.067}, "shares_at_the_fermi_level_percent": {"O 2p": 94, "Ba 5d": 3, "Sr 4d": 1, "the rest": 2}, "states_at_the_fermi_level_per_eV_per_atom_of_its_element": {"Ba 5d": 0.083, "Sr 4d": 0.047, "Ta 5d": 0.009, "O 2p": 1.0}}, "structure": {"cell": {"a": 10.536, "b": 6.101, "c": 6.205, "beta": 124.66}, "sites": [["Ba", "4i", 0.2458, 0, 0.7349], ["Sr", "2a", 0, 0, 0], ["Ta", "2d", 0, 0.5, 0.5], ["O", "4i", 0.2792, 0, 0.1965], ["O", "8j", 0.0478, 0.2709, 0.3276]], "relaxed_in": "r²SCAN", "starting_structure": "a calculated one from the Alexandria database"}, "ground_state": {"method": "r²SCAN", "program": "our DFT code", "energy_above_hull_meV_per_atom": 79, "magnetic_order": "ferromagnetic", "kind_of_order_is_decided_in_this_method": false}, "notes_on_the_results": {"notes": ["Within 1.5 eV of the Fermi level the density of states, per eV and atom and averaged over about 0.1 eV, is highest (1.80) at −0.60 eV. It stays above half of that from −1.18 to −0.18 eV. Within 1.5 eV of the Fermi level it is lowest (0.000) at the upper end of that range.", "The remaining notes are on the crystal's structure and ground state.", "The magnetic order is undecided, since the lowest states are too close to rank with confidence.", "The crystal's carriers and moments are those of holes in its anions' p bands. A functional without exact exchange spreads such holes too far, and so can a hybrid on the same symmetric structure. A real crystal would probably trap them, on single anions or in bonds between two, and not be a magnetic metal."]}, "run_times": {"this_property": ["Our DFT code, r²SCAN single point with density of states, 2 runs (10 atoms, 8×8×8 k-mesh, 15×15×15 k-mesh for the density of states, spin-polarised): 1.9 to 2.4 min each on 16 vCPUs (AMD EPYC).", "Of these, the runs added for the analysis of the shells (methods run: r²SCAN) used 39 vCPU-minutes.", "Of these, the runs added for the analysis of the Fermi level (methods run: r²SCAN) used 31 vCPU-minutes.", "A calculation may also rest on runs that weren't added for it."]}}